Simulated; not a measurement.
{"material": "amorphous Ga₂O₃", "defect": "P in place of Ga", "method": "These results are calculated by density functional theory, in the hybrid HSE06 unless a key names another functional. The film is modelled by 6 periodic cells, with no surface, which were chosen from 8 for a low energy and a wide gap. First the learned potential PET-MAD-S 1.6 quenched them from the melt at about 50 K/ps, with springs to keep hot anions from pairing. r²SCAN then aged each by keeping whichever of over 100 local disturbances lowered it, and r²SCAN+rVV10 relaxed it to zero stress. Plain r²SCAN then relaxed its atoms once more. Each site is a random Ga atom of a cell. The film only relaxes about the defect, and isn't melted or annealed with it, so an impurity that was there during growth may be bonded otherwise. Our plane-wave PAW DFT code relaxed each charge at fixed volume and spin, first in r²SCAN (500 eV) from distorted starts and from the neighbouring charges' structures, and then in HSE06 (450 eV) from the best of those, at the k-point (¼, ¼, ¼), with Γ too for the band edges. Spin–orbit coupling and zero-point motion are left out. Charged cells have Kumagai and Oba's correction, and vertical levels that of Gake et al., both in our own code, with the film's dielectric constants from perturbation theory in r²SCAN, at Γ in one to three of its cells.", "known_error": "In our tests, mostly on vacancies, H and main-group guests in oxides and nitrides, a site's thermodynamic level in HSE06 moved by 0.05 eV in VASP at the same structures (root mean square), by 0.2 in a cell four times as large, and by 0.2 with 60% more starts, which moved a mean of six sites by 0.1. Most hardly moved, and a few by 1 eV or more. Those starts moved HSE06's vertical levels by 0.4 eV, and formation energies in both HSE06 and r²SCAN by 0.2, apart from two sites in Si₃N₄. Where we compared them, HSE06's gaps of such cells lay from about 1.5 eV under measured ones (SiO₂ and AlN) to about 1 over (Nb₂O₅), so whether a level near an edge is in a real film's gap isn't settled.", "check_against_measurements": "In HSE06, eleven vertical levels in amorphous oxides were 0.9 eV from measured absorption, photoemission and detrapping energies (root mean square), which misses our bar of 0.6, though an absorption also has the attraction that these leave out. The error in a change was 1.2 eV, against 2.1 for predicting none. HSE06's thermodynamic levels in two silicate glasses failed against redox potentials in melts: under 80% of pairs were in order, and changes were worse than predicting none. A melt compensates each charge and these cells don't, and the errors follow the defect's charge, by about 1 eV for each unit.", "definitions": "A level is the Fermi level at which two relaxed charges are equal in energy, whatever barrier lies between them. A vertical level keeps the atoms of its first charge, and has no attraction between electron and hole. Each method's edges are its own highest filled and lowest empty levels of the same cell with nothing added. They can be tail states, and they and the film's own traps can lie on the miscoordinated atoms that a fast quench leaves. U is the level at which a charge gains an electron less that at which it loses one. It is given only at sites where every carrier is on or beside the defect, and the spin on the P changes in both steps with no bond between anions made or broken, so its mean needn't be the difference of the mean levels. A carrier counts as spread if under about half of it lies in a sphere of 15 atoms' volume. So small a cell can't hold a shallow, hydrogen-like state. A state with no unpaired electron is spin-restricted. Each method has its own state of each charge, which is the lowest that it found, except that one with a spread carrier has to be 0.7 eV lower to count, and one with a carrier trapped elsewhere 0.5 eV. Charges that weren't tried can be lower, as the film itself can trap further carriers. A bond is any contact within 0.45 Å of the covalent radii's sum that no third atom bridges at over 80°. Formation energies have the Fermi level at the method's own valence edge, and exchange atoms with black P and α-Ga. They leave out what the glass itself gained, where undoing the defect shows a gain. If the P held all the change, its formal valence would be the charge plus 3. An atom's spin or share is that in its Voronoi cell.", "charges_tried": ["+2", "+1", "0", "−1"], "site": "4 of 6", "place_angstrom": [3.6, 7.51, 6.93], "bonds_of_the_Ga_that_was_there_in_r2scan": "O at 1.80, O at 1.82, O at 1.83, O at 1.84 Å", "the_host_cells_atoms_by_number_of_bonds_in_r2scan": {"Ga": {"4": 15, "5": 23, "6": 4}, "O": {"3": 53, "4": 10}}, "structure_before_relaxing_made_from_the_r2scan_host": {"lattice_angstrom": [[10.569, -0.073, -0.268], [-0.071, 10.594, 0.08], [-0.266, 0.076, 10.57]], "positions_angstrom": {"Ga1": [5.75, 8.42, 4.75], "Ga2": [0.6, 3.63, 4.98], "Ga3": [1.84, 9.27, 3.07], "Ga4": [6.19, 9.57, 7.2], "Ga5": [1.08, 9.78, 0.24], "Ga6": [9.38, 9.26, 2.07], "Ga7": [5.06, 2.81, 3.34], "Ga8": [3.12, 1.49, 0.92], "Ga9": [7.86, 6.61, 6.37], "Ga10": [5.91, 2.19, 6.37], "Ga11": [7.28, 0.48, 4.23], "Ga12": [10.01, 6.97, 4.43], "Ga13": [1.47, 3.83, 9.96], "Ga14": [7.93, 7.07, 0.19], "Ga15": [7.8, 3.69, 4.24], "Ga16": [5.35, 0.47, 9.79], "Ga17": [3.54, 5.74, 9.87], "Ga18": [9.54, 4.31, 1.7], "Ga19": [6.12, 4.52, 1.06], "Ga20": [9.98, 2.07, 9.99], "Ga21": [9.15, 9.82, 6.56], "Ga22": [0.94, 1.61, 7.55], "Ga23": [0.95, 8.21, 8.66], "Ga24": [3.84, 2.69, 8.31], "Ga25": [8.58, 10.05, 9.67], "Ga26": [7.16, 2.46, 9.34], "Ga27": [0.76, 6.53, 0.89], "Ga28": [4.34, 7.13, 2.34], "Ga29": [9.33, 5.62, 9.03], "Ga30": [4.71, 10.16, 2.38], "Ga31": [2.49, 4.43, 2.23], "Ga32": [7.83, 1.65, 1.48], "Ga33": [2.11, 6.01, 4.49], "Ga34": [7.45, 6.41, 3.06], "Ga35": [10.12, 1.03, 3.78], "Ga36": [4.97, 4.96, 5.73], "Ga37": [6.31, 5.44, 8.51], "Ga38": [8.95, 3.47, 7.28], "Ga39": [2.84, 1.27, 5.24], "Ga40": [1.12, 9.18, 5.79], "Ga41": [4.0, 8.6, 9.93], "O42": [0.43, -0.04, 6.88], "O43": [8.92, 7.64, 2.99], "O44": [-0.41, 0.32, 0.46], "O45": [7.54, 6.81, 8.97], "O46": [5.89, 4.25, 4.35], "O47": [6.12, 6.02, 6.78], "O48": [4.56, 4.07, 2.01], "O49": [2.29, 5.37, 0.38], "O50": [9.59, 3.0, 3.75], "O51": [5.73, 6.98, 3.63], "O52": [3.86, 1.63, 9.93], "O53": [7.19, 0.71, 10.33], "O54": [4.38, 1.34, 2.3], "O55": [2.17, 10.56, 1.52], "O56": [2.04, 2.95, 1.13], "O57": [0.43, 5.53, 5.16], "O58": [4.7, 8.76, 6.19], "O59": [2.31, 4.08, 4.12], "O60": [7.86, 4.58, 2.51], "O61": [4.3, 7.1, 0.54], "O62": [6.68, 6.37, 1.3], "O63": [6.91, 2.1, 3.29], "O64": [10.26, 9.3, 9.02], "O65": [3.53, 6.12, 5.72], "O66": [3.68, 8.76, 2.95], "O67": [2.22, 9.07, 9.74], "O68": [0.75, 8.31, 1.51], "O69": [6.37, 0.44, 5.93], "O70": [5.17, 9.58, 8.74], "O71": [8.52, 0.3, 2.54], "O72": [7.92, 9.82, 7.95], "O73": [8.43, 8.77, 0.51], "O74": [5.74, 1.76, 8.3], "O75": [0.14, 10.06, 3.44], "O76": [9.33, 5.82, 0.39], "O77": [2.75, 1.69, 7.1], "O78": [1.07, 1.89, 9.39], "O79": [8.8, 1.91, 8.52], "O80": [5.22, 4.94, 9.88], "O81": [4.89, 3.67, 7.04], "O82": [0.3, 6.75, 9.53], "O83": [6.77, 2.88, 0.52], "O84": [4.49, 2.01, 4.93], "O85": [3.97, 7.07, 8.64], "O86": [7.25, 8.35, 5.93], "O87": [0.05, 3.09, 6.8], "O88": [1.87, 8.08, 7.09], "O89": [2.86, 4.19, 8.85], "O90": [5.04, 9.78, 0.63], "O91": [2.44, 10.11, 4.85], "O92": [8.91, 0.4, 5.08], "O93": [0.57, 5.19, 2.26], "O94": [6.11, 9.78, 3.55], "O95": [9.38, 2.64, 0.97], "O96": [9.92, 8.24, 5.85], "O97": [7.6, 4.12, 8.68], "O98": [9.11, 5.48, 7.18], "O99": [8.26, 5.86, 4.7], "O100": [1.15, 1.82, 4.69], "O101": [10.25, 3.99, 9.39], "O102": [7.62, 3.04, 6.01], "O103": [1.25, 7.81, 4.33], "O104": [2.91, 6.18, 2.83], "P105": [3.6, 7.51, 6.93]}}, "gap_in_hse06_ev": 3.67, "gap_in_r2scan_ev": 2.52, "levels": [{"charges": "+2/+1", "above_valence_edge_in_hse06_ev": null, "below_conduction_edge_in_hse06_ev": null, "notes_on_hse06": ["Here there is no value, as a carrier is spread over the cell at charge +1."]}, {"charges": "+1/0", "above_valence_edge_in_hse06_ev": null, "below_conduction_edge_in_hse06_ev": null, "notes_on_hse06": ["Here there is no value, as a carrier is spread over the cell at charge +1."]}, {"charges": "0/−1", "above_valence_edge_in_hse06_ev": 4.38, "below_conduction_edge_in_hse06_ev": -0.7, "above_valence_edge_in_r2scan_ev": 3.44, "notes_on_hse06": ["Here it lies above the conduction edge, so charge −1 is at best metastable.", "Here the spin changes on the atoms beside the P, and hardly on the P itself."]}, {"charges": "+2/0", "above_valence_edge_in_hse06_ev": 3.23, "below_conduction_edge_in_hse06_ev": 0.45, "above_valence_edge_in_r2scan_ev": 2.37}], "vertical_levels": [{"from_charge": "−1", "to_charge": "0", "above_valence_edge_in_hse06_ev": 2.63, "below_conduction_edge_in_hse06_ev": 1.05}], "states_in_hse06": [{"charge": "+2", "unpaired_electrons": 0, "lowest_of_the_charges_tried_at_fermi_levels": "below 3.23 eV", "formation_energy_in_r2scan_ev": -3.26, "correction_included_in_hse06_ev": 0.61, "bonds_of_the_added_P": "O at 1.52, O at 1.52, O at 1.57, O at 1.57 Å", "unpaired_electrons_tried_in_either_method": [0], "starts": {"HSE06": 1, "r²SCAN": 6}, "largest_force_ev_per_angstrom": 0.009, "relaxed_positions_of_atoms_that_moved_over_0.15_angstrom": {"Ga1": [5.59, 8.4, 4.79], "Ga3": [1.79, 9.27, 2.87], "Ga4": [6.29, 9.66, 7.3], "Ga9": [7.95, 6.71, 6.45], "Ga21": [9.24, 9.71, 6.63], "Ga40": [1.43, 9.29, 5.64], "Ga41": [3.94, 8.78, 9.97], "O42": [0.57, -0.23, 6.79], "O58": [4.26, 8.38, 6.17], "O61": [4.29, 7.14, 0.36], "O65": [3.39, 6.08, 5.91], "O66": [3.62, 8.74, 2.81], "O67": [2.19, 9.07, 9.57], "O85": [3.82, 6.96, 8.27], "O86": [6.93, 8.39, 6.05], "O88": [1.96, 7.92, 6.98], "O91": [2.66, 10.21, 4.71], "O92": [8.91, 0.24, 5.12], "O94": [5.97, 9.8, 3.66], "O96": [9.56, 7.92, 6.18], "P105": [3.42, 7.32, 6.86]}}, {"charge": "+1", "unpaired_electrons": 1, "carriers": "some spread over the cell", "bonds_of_the_added_P": "O at 1.52, O at 1.52, O at 1.57, O at 1.57 Å", "atoms_with_most_spin": [{"atom": "Ga40", "spin": 0.03, "from_the_added_atom_angstrom": 3.1, "bonds": "O at 1.80, O at 1.88, O at 1.90, O at 1.99 Å"}], "other_minima": [{"uncorrected_energy_over_this_in_hse06_ev": 1.05, "unpaired_electrons": 1, "carriers": "on or beside the defect"}], "unpaired_electrons_tried_in_either_method": [1], "starts": {"HSE06": 2, "r²SCAN": 13}, "largest_force_ev_per_angstrom": 0.036, "relaxed_positions_of_atoms_that_moved_over_0.15_angstrom": {"Ga1": [5.6, 8.4, 4.79], "Ga3": [1.8, 9.26, 2.87], "Ga4": [6.29, 9.66, 7.29], "Ga9": [7.96, 6.71, 6.45], "Ga21": [9.24, 9.72, 6.63], "Ga40": [1.42, 9.29, 5.64], "Ga41": [3.93, 8.78, 9.97], "O42": [0.58, -0.23, 6.8], "O58": [4.27, 8.39, 6.18], "O61": [4.28, 7.15, 0.35], "O65": [3.39, 6.09, 5.91], "O66": [3.63, 8.73, 2.81], "O67": [2.18, 9.08, 9.56], "O85": [3.83, 6.96, 8.27], "O86": [6.94, 8.39, 6.05], "O88": [1.97, 7.92, 6.97], "O91": [2.67, 10.21, 4.72], "O92": [8.91, 0.25, 5.12], "O94": [5.99, 9.8, 3.65], "O96": [9.57, 7.92, 6.18], "P105": [3.42, 7.33, 6.85]}}, {"charge": "0", "unpaired_electrons": 0, "carriers": "on or beside the defect", "lowest_of_the_charges_tried_at_fermi_levels": "above 3.23 eV", "formation_energy_in_r2scan_ev": 1.48, "bonds_of_the_added_P": "O at 1.52, O at 1.55, O at 1.61, Ga at 2.32 Å", "unpaired_electrons_tried_in_either_method": [0, 2], "starts": {"HSE06": 1, "r²SCAN": 22}, "largest_force_ev_per_angstrom": 0.026, "relaxed_positions_of_atoms_that_moved_over_0.15_angstrom": {"Ga2": [0.51, 3.73, 4.9], "Ga3": [1.86, 9.11, 2.77], "Ga5": [1.05, 9.7, -0.04], "Ga6": [9.28, 9.28, 2.2], "Ga9": [7.86, 6.71, 6.6], "Ga11": [7.49, 0.42, 4.19], "Ga12": [9.84, 6.96, 4.72], "Ga14": [7.76, 7.06, 0.24], "Ga15": [7.74, 3.83, 4.29], "Ga18": [9.47, 4.3, 1.84], "Ga21": [9.24, 9.78, 6.84], "Ga23": [0.39, 7.85, 8.4], "Ga28": [4.51, 7.16, 2.15], "Ga29": [9.1, 5.42, 9.24], "Ga33": [2.12, 6.06, 4.3], "Ga34": [7.36, 6.49, 3.18], "Ga35": [10.9, 0.22, 4.57], "Ga39": [2.86, 1.55, 5.28], "Ga40": [2.8, 8.85, 5.69], "Ga41": [3.77, 8.79, 9.81], "O42": [0.41, 0.16, 6.8], "O43": [8.91, 7.68, 3.19], "O44": [-0.37, 0.26, 0.3], "O45": [7.38, 6.87, 9.0], "O50": [9.5, 3.58, 3.65], "O51": [5.62, 6.94, 3.78], "O55": [2.21, 10.46, 1.24], "O57": [0.46, 5.69, 5.06], "O58": [4.61, 9.05, 5.95], "O60": [7.58, 4.7, 2.52], "O61": [4.14, 7.23, 0.3], "O62": [6.42, 6.68, 1.46], "O64": [10.09, 9.28, 8.75], "O65": [3.35, 6.0, 5.94], "O67": [2.0, 8.93, 9.32], "O68": [0.94, 8.26, 1.34], "O69": [6.53, 0.52, 5.86], "O70": [5.0, 9.62, 8.63], "O71": [8.38, 0.2, 2.46], "O72": [7.79, 9.91, 8.01], "O73": [8.53, 8.68, 0.56], "O75": [0.26, 9.91, 3.32], "O76": [8.8, 5.53, 0.47], "O80": [5.24, 5.06, 10.01], "O82": [-0.17, 6.8, 9.79], "O85": [3.85, 6.9, 8.27], "O86": [7.11, 8.36, 6.03], "O88": [1.48, 6.55, 7.59], "O91": [2.28, 10.41, 4.96], "O92": [9.06, -0.09, 5.02], "O96": [9.76, 7.93, 6.41], "O98": [9.06, 5.46, 7.34], "O99": [8.17, 5.94, 4.85], "O103": [1.77, 7.92, 4.39], "O104": [3.06, 6.17, 2.69], "P105": [2.85, 7.01, 7.1]}}, {"charge": "−1", "unpaired_electrons": 1, "carriers": "on or beside the defect", "formation_energy_in_r2scan_ev": 4.92, "correction_included_in_hse06_ev": 0.08, "bonds_of_the_added_P": "O at 1.53, O at 1.56, O at 1.62, Ga at 2.39 Å", "atoms_with_most_spin": [{"atom": "Ga40", "spin": 0.47, "from_the_added_atom_angstrom": 2.4, "bonds": "O at 1.87, O at 1.89, P at 2.39 Å"}, {"atom": "P105", "spin": 0.13}], "unpaired_electrons_tried_in_either_method": [1], "starts": {"HSE06": 1, "r²SCAN": 31}, "largest_force_ev_per_angstrom": 0.042, "relaxed_positions_of_atoms_that_moved_over_0.15_angstrom": {"Ga2": [0.47, 3.69, 4.89], "Ga3": [1.81, 9.03, 2.94], "Ga5": [1.08, 9.69, 0.05], "Ga6": [9.27, 9.27, 2.21], "Ga9": [7.97, 6.7, 6.46], "Ga11": [7.45, 0.41, 4.2], "Ga12": [10.14, 7.1, 4.61], "Ga14": [7.76, 7.09, 0.31], "Ga15": [7.74, 3.9, 4.3], "Ga18": [9.45, 4.31, 1.84], "Ga19": [6.15, 4.37, 1.15], "Ga21": [9.26, 9.72, 6.8], "Ga23": [0.52, 7.87, 8.45], "Ga28": [4.53, 7.15, 2.22], "Ga29": [9.1, 5.47, 9.26], "Ga34": [7.36, 6.54, 3.23], "Ga35": [10.89, 0.2, 4.56], "Ga39": [2.84, 1.51, 5.22], "Ga40": [2.84, 9.34, 6.46], "Ga41": [3.82, 8.8, 9.92], "O42": [0.4, 0.15, 6.78], "O43": [8.93, 7.7, 3.22], "O44": [-0.34, 0.29, 0.3], "O45": [7.42, 6.89, 9.08], "O50": [9.47, 3.54, 3.61], "O51": [5.59, 6.92, 3.9], "O55": [2.25, 10.46, 1.27], "O58": [4.67, 9.16, 6.12], "O60": [7.51, 4.72, 2.46], "O61": [4.18, 7.21, 0.36], "O62": [6.46, 6.93, 1.59], "O64": [10.17, 9.29, 8.76], "O65": [3.38, 6.01, 5.9], "O67": [2.05, 8.88, 9.44], "O68": [0.94, 8.26, 1.4], "O69": [6.61, 0.55, 5.91], "O71": [8.31, 0.15, 2.46], "O73": [8.61, 8.68, 0.56], "O75": [0.24, 9.99, 3.28], "O76": [8.86, 5.59, 0.52], "O80": [5.3, 5.12, 10.07], "O82": [-0.11, 6.79, 9.79], "O83": [6.69, 2.73, 0.52], "O85": [3.91, 6.82, 8.26], "O86": [7.12, 8.36, 6.02], "O88": [1.54, 6.59, 7.56], "O91": [2.31, 10.31, 4.92], "O92": [9.05, -0.13, 4.99], "O96": [9.76, 7.9, 6.36], "O98": [9.06, 5.45, 7.36], "O104": [3.07, 6.15, 2.76], "P105": [2.92, 7.03, 7.07]}}]}